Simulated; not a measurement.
{"formula": "MgCoCrS4", "space_group": "Imma", "property": "electronic permittivity and Born charges", "method": {"name": "HSE06 perturbation theory, with the ions held, on the structure from r²SCAN, in its magnetic order", "program": "dft", "known_error": "In our tests of HSE06 on 15 magnetic insulators, beside four in which it gave no value or didn't finish, the electronic permittivity was typically 6% from the measured one, and no crystal's mean error was much over 10%, except in two compounds of Eu, whose values were 20 and 51% too high."}, "notes": ["The indices and the reflectance, at normal incidence, hold well below the gap and above the vibrations, and the polarisability is by Clausius and Mossotti's relation. A single permittivity is a mean over directions, and the single index and the reflectance follow from the mean electronic permittivity. The principal indices are listed lowest first, and the birefringence is their spread.", "Tensors have x along a and y in the plane of a and b, and a Born tensor is that of the atom at its site's listed position, with a row for each direction of the field. An element's sites are numbered in the structure's order.", "The structure's stability wasn't tested in HSE06.", "The remaining notes are on the crystal's structure and ground state.", "r²SCAN can choose the wrong magnetic order, or give one to a crystal that really has none."], "caution": "Some of these results are doubtful; see the notes after them.", "values": {"electronic_permittivity": 7.42, "refractive_index": 2.72, "principal_refractive_indices": [2.652, 2.715, 2.803], "birefringence": 0.151, "reflectance_below_the_gap": 0.214, "electronic_polarisability_Å3_per_formula_unit": 20.2, "electronic_permittivity_tensor": [[7.86, 0, 0], [0, 7.04, 0], [0, 0, 7.37]], "born_charges_e": [{"site": "Mg", "mean": 2.13, "tensor": [[1.94, 0, 0], [0, 2.31, 0], [0, 0, 2.14]]}, {"site": "Co", "mean": 1.2, "tensor": [[2.12, 0, 0.87], [0, 0.3, 0], [0.88, 0, 1.17]]}, {"site": "Cr", "mean": 2.31, "tensor": [[1.6, 0, 0], [0, 3.08, 1.5], [0, 1.59, 2.26]]}, {"site": "S1", "mean": -1.33, "tensor": [[-1.54, 0, 0], [0, -1.27, -0.18], [0, -0.27, -1.17]]}, {"site": "S2", "mean": -1.49, "tensor": [[-1.29, 0, -0.22], [0, -1.57, 0], [-0.15, 0, -1.61]]}]}, "structure": {"cell": {"a": 7.029, "b": 7.069, "c": 9.991}, "sites": [["Mg", "4e", 0, 0.25, 0.6246], ["Co", "4c", 0.25, 0.25, 0.25], ["Cr", "4a", 0, 0, 0], ["S", "8h", 0, 0.0373, 0.2403], ["S", "8i", 0.2283, 0.25, 0.0202]], "relaxed_in": "r²SCAN", "starting_structure": "a calculated one from the Materials Project"}, "ground_state": {"method": "r²SCAN", "program": "dft", "energy_above_hull_meV_per_atom": 62, "magnetic_order": "antiferromagnetic"}, "notes_on_the_results": {"notes": ["Where the gap without exact exchange is narrow or closed, as it is here, HSE06's electronic permittivity can be far off.", "The remaining notes are on the crystal's structure and ground state.", "Without a U, the gap in r²SCAN of a compound with moments on an open d shell can be several times too narrow."]}, "run_times": {"this_property": ["HSE06 single point (28 atoms, 3×3×3 k-mesh, spin-polarised): 2.6 min on 16 vCPUs (Intel Xeon).", "HSE06 DFPT permittivity and Born charges with their ground state (28 atoms, 3×3×3 k-mesh, further k-points of its own for the field's response, spin-polarised): 30 min on 32 vCPUs (Intel Xeon).", "Together these used 17 vCPU-hours."]}}